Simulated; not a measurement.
{"formula": "MgNi2RhC", "space_group": "P4/mmm", "property": "electric field gradients and quadrupole couplings", "method": {"name": "r²SCAN", "program": "our DFT code", "known_error": "In our tests on 74 crystals, none a known magnet or with a U, 83 quadrupole couplings lay typically 10% from the measured ones, but small ones can be far off, and in four salts with nearly degenerate d orbitals Fe's Mössbauer splittings were mostly 1.6 to 3 times too large."}, "notes": ["The gradients are for atoms at rest. Vzz is the tensor's principal value of largest size. A coupling is the size of eQVzz/h, for the isotope's tabulated quadrupole moment Q (Stone, IAEA, INDC(NDS)-0833, 2021).", "The gradient at Ni is less sure than the known error says. In our repeats of gradients over 0.3 × 10²¹ V/m² that passed our other checks, our DFT code's and VASP's sizes differed by over a quarter at 17 of 48 sites of Ni and 12 of 44 of Ir, against 4% of all others.", "The gradients are those of the magnetic state, whose order, uneven filling of the orbitals or slight distortion can give a site a gradient or an asymmetry that the structure's symmetry forbids. Where it makes a site's atoms differ, the largest is given. An NQR line leaves out the hyperfine field of that order, which would split it."], "caution": "Some of these results are doubtful; see the notes after them.", "structure": {"cell": {"a": 3.809, "c": 4.001}, "sites": [["Mg", "1a", 0, 0, 0], ["Ni", "2e", 0, 0.5, 0.5], ["Rh", "1c", 0.5, 0.5, 0], ["C", "1d", 0.5, 0.5, 0.5]], "relaxed_in": "r²SCAN", "starting_structure": "a calculated one from the Alexandria database"}, "values": {"sites": {"Mg": {"Vzz_1e21_V_per_m2": 0.9, "asymmetry": 0.0, "Vzz_axis": "along c", "isotope": "25Mg", "quadrupole_coupling_size_MHz": 4.35, "highest_NQR_line_MHz": 1.3}, "Ni": {"Vzz_1e21_V_per_m2": -3.19, "asymmetry": 0.85, "isotope": "61Ni", "quadrupole_coupling_size_MHz": 12.5, "highest_NQR_line_MHz": 6.96}, "Rh": {"Vzz_1e21_V_per_m2": -2.16, "asymmetry": 0.0}, "C": {"Vzz_1e21_V_per_m2": -0.19, "asymmetry": 0.0}}}, "ground_state": {"method": "r²SCAN", "program": "our DFT code", "energy_above_hull_meV_per_atom": 35, "magnetic_order": "antiferromagnetic", "kind_of_order_is_decided_in_this_method": false}, "notes_on_the_results": {"notes": ["At Ni, Rh and C, a coarser mesh of k-points may change the gradient by up to a quarter, or by 0.04 × 10²¹ V/m² where it is small.", "Where the asymmetry is near 1, Vzz's sign and axis say little.", "The remaining notes are on the crystal's structure and ground state.", "The magnetic order is undecided, since the lowest states are too close to rank with confidence. DFT often gives a metal weak moments that the real one lacks, so this one's may not be real."]}, "run_times": {"this_property": ["Our DFT code, r²SCAN single point with electric field gradients, 2 runs (5 atoms, spin-polarised): 42 s (3,136 k-points) and 76 s (6,300 k-points) on 16 vCPUs (AMD EPYC)."]}}